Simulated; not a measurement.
{"film": "amorphous In–Ga–Zn oxide (In:Ga:Zn = 3:1:2)", "defect": "one added H", "series": "Added H atoms in amorphous In–Ga–Zn oxide (In:Ga:Zn = 3:1:2), from site to site", "method": "Plane-wave PAW DFT in our DFT code, at the one k-point (¼, ¼, ¼) and at the film's own fixed lattice. r²SCAN found the structures, with the middle of a smooth cutoff at 330 eV in the searches and then at 540 eV. HSE06, DD-PBE0 and HISS are single points at those structures, at 510 eV. DD-PBE0 has 1/ε∞ = 0.26 of exact exchange, by the film's calculated ε∞, and HISS is a double range-separated hybrid. An even number of electrons was relaxed without spin, and then tested for a lower magnetic state in r²SCAN, but in the hybrids only at saddles with a narrow gap. \"HSE06, relaxed\" is no single point, but has each structure converged again in HSE06. At each charge DFT relaxed starting structures about the site, and for a full shell that stayed there a learned potential proposed more. The lowest form at the site was taken, which needn't be the lowest in the cell. Where hops were searched, it then settled, step by step, into any lower minimum that it reaches with its electrons kept, either over less than 0.2 eV or, if that minimum is no hop away, by a way no higher than its lowest hop. Values are for the settled form unless they say otherwise. H was searched throughout one sphere, of radius 3.5 Å about an O, so its forms lie at different places. At +1 it's a hydroxyl. At −1 it was searched as H⁻ on metal, and separately as a hydroxyl beside two electrons that metals trap within 4.2 Å of the H, and a level takes the lower of those in each method unless it says otherwise. That second search mostly began by drawing two metals together as the O between them made way. It had no learned potential, hops or settling, so how fast its form arises is unknown, and charge 0 wasn't started from it. A formation energy has the Fermi level at the conduction edge, counts O from ½O₂ and H from ½H₂ at rest, and has Kumagai and Oba's correction for a charge's images. A level (q/q′) is the Fermi level at which those charges tie. Levels are counted from the same method's conduction edge in the perfect cell, with its atoms at rest, so a negative one is in the gap and a positive one in the band. That edge is at Γ, from a 2×2×2 mesh. Electrons that spread over more than a quarter of the atoms are the band's, and give no value. Atoms' shares and charges, lengths and harmonic wavenumbers are r²SCAN's. A free energy adds the ideal gas and three modes for each atom that comes or goes, and no other change in the film's vibrations or edges. To see whether the glass itself had relaxed, each full shell's form was undone, with any missing O put back in the best of up to 25 holes. A form one hop away wasn't, and may include such a gain. It's the end of one of the lowest few hops, and others may end lower. In, Ga and Zn count as bonded to O within 2.65, 2.35 and 2.5 Å, and to H within 2.45, 2.2 and 2.25. A bond to O is broken or made if it passes that by 0.15 Å on both sides. Coordinates are in Å from the O, the vacant site, the H or the middle of two H.", "film's_making": "The film is modelled by 7 cubic, periodic and stoichiometric cells of 168 atoms, with no surface and no hydrogen of their own. A learned potential cooled each from a melt, at 10 K/ps from 1,900 to 700 K, at no pressure. 1 more of this film's cells was dropped for beginning to crystallise. r²SCAN relaxed the cells to zero pressure, though a cube keeps a shear stress of about 1 GPa, and aged them: it put a vacancy (neutral, and +2) or a proton at each O, or a hydride beside each metal atom, relaxed, undid that and relaxed again, and kept any form that was over 0.04 eV lower with no O–O or metal–metal bond. A wider search can still find lower ones. A sputtered or ALD film isn't made so, and its structure may differ.", "known_errors": "At 34 sites r²SCAN's search was repeated with twice the effort and another seed. Of their 60 forms, 49 kept their energy within 0.05 eV. Seven came out lower, by up to 0.4 eV (about 30% of r²SCAN's gap), and four higher, by up to 0.75. Forms in five compositions were relaxed again in cells eight times as large, in r²SCAN at the lower cutoff and with no new search. Some bare vacancies then gave their electrons to the band, and fell by 0.4 to 1.5 eV (30% of r²SCAN's gap or more), so the small cell can hold forms that a film wouldn't. They were all three neutral ones whose filled level lay within 0.3 eV of the conduction edge, three of 13 from there to 0.7, and seven of nine at +1 within 0.6, but none of 13 deeper forms. With electrons kept at the defect, 39 levels moved by 0.05 eV (root mean square; 4% of that gap), and 81 formation energies by 0.06, but 20 others, in which more than five atoms move over 0.5 Å, by 0.18 (15%). At the same structures, 16 r²SCAN levels differed in VASP by 0.04 eV, and 40 formation energies by 0.07 (root mean squares; 3 and 5% of the gap). From each method's conduction edge, 29 levels lay on average 0.57 eV higher in r²SCAN than in the RPA with G₀W₀'s edge, and 0.40 higher in HSE06 (19 and 14% of G₀W₀'s gap). DD-PBE0's and HISS's differed from the RPA's by 2 and 5% of it (root mean squares), though their gaps are 17% wider. Those tests were made before the hydroxyl was searched at −1. With about twice the starts its energy stayed within 0.05 eV at 17 of 24 sites, fell at six, by up to 0.3 eV (about 25% of r²SCAN's gap), and rose at one, by 0.4. A site then also starts from the whole cell's other minima, which lowered about one in eight, by a median of 0.3 eV and up to 1.2. Others may be missed by as much. In cells eight times as large, 20 forms with two electrons trapped beside one H were relaxed again too. Five of the nine whose filled level lay over r²SCAN's conduction edge or within 0.3 eV of it gave them to the band, but none of 11 deeper ones. With their electrons kept, their levels moved by 0.05 eV (root mean square; 3% of r²SCAN's gap). With the hydroxyl, 13 r²SCAN levels differed in VASP by 0.02 eV (2% of the gap), and 11 lay on average 0.57 eV over the RPA's, HSE06's 0.36 over, DD-PBE0's 0.04 under and HISS's 0.06 over (19, 12, 1 and 2% of G₀W₀'s gap). The correction for images puts its whole charge at the H, which by a model of two point charges lowers its level by about 0.02 eV.", "lab_check": "We found no measured thermodynamic level or formation energy of this defect in an amorphous film, so those and their trends with composition are unchecked. r²SCAN and HSE06 make H a shallow donor in crystalline ZnO, In₂O₃ and β-Ga₂O₃, as H or muonium is observed to be, while DD-PBE0 and HISS put its (+1/−1) level 0.3 eV under β-Ga₂O₃'s conduction edge. In dense amorphous InGaZnO₄ each method makes the lowest H⁺ stabler than the lowest H⁻ up to the conduction edge, in all eight cells, and in HSE06 no neutral atom was stable at any of 58 sites, as measured carriers and muons imply. A hydroxyl beside two trapped electrons, which was searched after that check, is stabler than the cell's lowest H⁺ at the edge in one of them in DD-PBE0 and HISS, and in none in r²SCAN or HSE06. With no bar set, H⁻'s filled level there (at the 50 or so sites where it stood out from the valence band) was on average 27% shallower in HSE06 than a measured state that grows with H but may be OH's, and 3 to 6% deeper in HISS and DD-PBE0. Five of hydrogen's harmonic wavenumbers in crystalline ZnO and In₂O₃ were 5.3% from measured ones in r²SCAN (root mean square, with the stretches' anharmonicity taken out), which just misses our bar of 5%. HSE06's gap of amorphous InGaZnO₄ is 21% under measured ones, and DD-PBE0's and HISS's are 8 to 9% over.", "cell": {"atoms": "In36 Ga12 Zn24 O96", "side_Å": 12.93, "film's_density_g/cm³": 6.19}, "site": "cell 4, site 103, an O that was chosen at random, apart from its cell's others", "cell's_gap_eV": {"r²SCAN": 1.07, "HSE06": 2.15, "DD-PBE0": 2.94, "HISS": 3.04, "HSE06, relaxed": 2.22}, "calculated_static_permittivity_in_the_correction": 13.9, "charges": [{"charge": "+1", "starting_structures": "55, of which 18 went to another place or bonding", "hydrogen_is": "a hydroxyl", "hydrogen": [{"nearest_O_Å": 0.97, "next_O_Å": 2.47, "between_those_O_Å": 2.82, "nearest_O's_metals": "Zn at 2.02 Å (4 O), In at 2.13 Å (5 O), In at 2.38 Å (5 O)", "Bader_charge_e": 0.6}], "from_the_chosen_site_Å": 2.53, "film's_change": {"furthest_move": "O by 1.74 Å", "move_over_0.5_Å": "4 O, 2 Zn and 1 Ga", "bonds_broken": "1 In–O, 1 Ga–O and 2 Zn–O", "bonds_made": "2 In–O and 3 Zn–O"}, "atoms_within_3.5_Å_xyz": "H 0.00 0.00 0.00; O -0.92 0.17 0.25; O -0.27 -0.81 -2.32; O 0.63 2.13 -1.13; Zn -1.64 -1.38 1.32; In -1.00 2.30 0.40; Zn 1.15 0.51 -2.34; O 2.14 0.86 1.50; In -2.13 -0.33 -1.73; O 2.79 0.31 -1.36; O 2.18 -2.35 0.68; O -0.11 0.61 3.23; O -2.76 -1.78 -0.18; O -0.43 -2.31 2.40; Ga 1.18 1.82 2.70; In 2.85 2.01 -0.17", "H's_wavenumbers_cm⁻¹": [3684, 925, 639], "formation_energy_eV": {"r²SCAN": -0.86, "HSE06": -0.67, "DD-PBE0": -0.34, "HISS": -0.28, "HSE06, relaxed": -0.66}, "of_which_the_images'_correction_in_r²SCAN_eV": 0.11, "a_lower_form_one_hop_away": {"hop": "the proton moves to another O", "barrier_in_r²SCAN_eV": 0.94, "formation_energy_eV": {"r²SCAN": -1.01, "HSE06": -0.84, "DD-PBE0": -0.5, "HISS": -0.46}}}, {"charge": "0", "searched_without": "any start from the hydroxyl beside trapped electrons, which with one electron may be a form too, and the lowest", "starting_structures": "2, of which 1 gave electrons to the conduction band", "hydrogen_is": "H on metal", "hydrogen": [{"nearest_O_Å": 2.199, "its_metals": "Zn at 1.75 Å (4 O), Zn at 1.90 Å (4 O)", "Bader_charge_e": -0.17}], "from_the_chosen_site_Å": 2.61, "film's_change": {"furthest_move": "O by 0.36 Å"}, "formation_energy_eV": {"r²SCAN": 2.01, "HSE06": 2.29, "DD-PBE0": 2.3, "HISS": 2.41}}, {"charge": "−1", "searched_as": "H⁻ on metal", "starting_structures": "45, of which 9 went to another place or bonding and 14 gave electrons to the conduction band", "hydrogen_is": "H on metal", "hydrogen": [{"nearest_O_Å": 2.596, "its_metals": "Zn at 1.63 Å (3 O), Zn at 1.67 Å (3 O)", "Bader_charge_e": -0.44}], "from_the_chosen_site_Å": 3.17, "film's_change": {"furthest_move": "O by 1.06 Å", "move_over_0.5_Å": "3 O and 1 Zn", "bonds_broken": "2 Zn–O"}, "atoms_within_3.5_Å_xyz": "H 0.00 0.00 0.00; Zn -1.10 0.75 -0.94; Zn -0.30 -0.16 1.64; O 0.34 1.54 -2.06; O 1.53 -0.23 2.24; O -1.56 -1.63 1.67; O 1.07 -2.48 0.78; O -2.52 1.66 0.08; O -2.17 -0.45 -2.11; O -0.55 1.60 2.59; O 0.42 -1.45 -2.76; Ga 2.70 -1.12 1.16; In 1.52 2.81 -0.73; In 1.48 -2.59 -1.39; Ga 0.82 0.26 -3.29; O 3.09 -1.34 -0.71", "H's_wavenumbers_cm⁻¹": [1712, 1073, 446], "highest_filled_Kohn–Sham_level_with_over_8%_on_H,_where_near_or_over_the_valence_edge_eV": {"r²SCAN": -0.64, "HSE06": -1.62, "DD-PBE0": -2.39, "HISS": -2.45, "HSE06, relaxed": -1.64}, "formation_energy_eV": {"r²SCAN": 1.69, "HSE06": 1.49, "DD-PBE0": 1.13, "HISS": 0.92, "HSE06, relaxed": 1.46}, "of_which_the_images'_correction_in_r²SCAN_eV": 0.12, "a_lower_form_one_hop_away": {"hop": "H moves among the metals", "barrier_in_r²SCAN_eV": 1.21, "formation_energy_eV": {"r²SCAN": 1.26, "HSE06": 1.1, "DD-PBE0": 0.75, "HISS": 0.69, "HSE06, relaxed": 1.07}}, "to_add_for_a_free_energy_eV": {"for its H, against 0.05 bar of H₂": {"100 °C": 0.31}}}, {"charge": "−1", "searched_as": "a hydroxyl beside two trapped electrons", "starting_structures": "92, of which 73 gave electrons to the conduction band, 11 went to another place or bonding and 1 trapped their charge elsewhere in the film", "hydrogen_is": "a hydroxyl", "hydrogen": [{"nearest_O_Å": 0.977, "next_O_Å": 1.91, "between_those_O_Å": 2.74, "nearest_O's_metals": "In at 2.27 Å (6 O), In at 2.30 Å (5 O), In at 2.32 Å (6 O)", "Bader_charge_e": 0.54}], "trapped_electrons": {"of_the_highest_filled_level": "Ga with 3 O has 19% (and gains 0.57 e), In with 5 O has 15% (and gains 0.48 e)", "closest_of_those_metals": "Ga–In at 2.61 Å, against 3.29 in the perfect film"}, "from_the_chosen_site_Å": 2.85, "film's_change": {"furthest_move": "O by 1.32 Å", "move_over_0.5_Å": "1 O, 1 Zn and 1 In", "bonds_broken": "3 In–O and 1 Zn–O", "bonds_made": "3 In–O and 3 Zn–O"}, "atoms_within_3.5_Å_xyz": "H 0.00 0.00 0.00; O 0.43 0.29 -0.83; O -0.95 0.70 1.50; In 0.01 2.34 0.13; In 0.93 -0.12 2.22; In -0.67 -1.40 -1.87; O 1.90 1.53 1.06; O -2.24 -1.45 -0.39; In 2.72 0.13 -0.51; O 0.39 -2.70 -0.53; In -2.86 0.57 0.44; O 2.47 -1.11 1.24; O -2.04 2.10 -0.86; O -0.11 -1.97 2.40; In -1.26 -2.79 0.96", "H's_wavenumbers_cm⁻¹": [3470, 1079, 798], "trapped_electrons'_Kohn–Sham_level_eV": {"r²SCAN": -0.07, "HSE06": -0.6, "DD-PBE0": -1.31, "HISS": -1.07, "HSE06, relaxed": -0.85}, "formation_energy_eV": {"r²SCAN": 1.5, "HSE06": 1.36, "DD-PBE0": 1.04, "HISS": 1.27, "HSE06, relaxed": 1.3}, "of_which_the_images'_correction_in_r²SCAN_eV": 0.09, "to_add_for_a_free_energy_eV": {"for its H, against 0.05 bar of H₂": {"100 °C": 0.45}}, "relaxed_at_+1,_in_r²SCAN_at_the_lower_cutoff": {"over_the_form_given_at_+1_eV": 0.5, "film's_furthest_atom_from_its_first_place_Å": 0.88}}], "level_(+1/−1)_from_the_conduction_edge_eV": {"r²SCAN": 1.18, "HSE06": 1.02, "DD-PBE0": 0.69, "HISS": 0.6, "HSE06, relaxed": 0.98}, "that_level_with_each_form_at_−1_eV": {"searched as H⁻ on metal": {"r²SCAN": 1.28, "HSE06": 1.08, "DD-PBE0": 0.73, "HISS": 0.6, "HSE06, relaxed": 1.06}, "searched as a hydroxyl beside two trapped electrons": {"r²SCAN": 1.18, "HSE06": 1.02, "DD-PBE0": 0.69, "HISS": 0.77, "HSE06, relaxed": 0.98}}, "that_level_with_the_lower_forms_one_hop_away_eV": {"r²SCAN": 1.13, "HSE06": 0.97, "DD-PBE0": 0.63, "HISS": 0.58}, "stable_charge_at_the_conduction_edge,_before_any_hop": {"r²SCAN": "+1", "HSE06": "+1", "DD-PBE0": "+1", "HISS": "+1", "HSE06, relaxed": "+1"}, "those_methods_agree_on_it": true, "repeats": [{"method": "Exact exchange with RPA correlation in our DFT code, on r²SCAN's orbitals, with a screening cutoff of 200 eV and at the same k-point and structures. The program warns of so coarse a mesh, but in one InGaZnO₄ cell a 2×2×2 one moved a level and two barriers by under 0.01 eV (about 1% of a barrier). The gap and the edge are G₀W₀'s, on r²SCAN, with a 2×2×2 mesh and a screening cutoff of 100 eV, and the images' correction is r²SCAN's.", "cell's_gap_eV": 2.45, "level_(+1/−1)_with_the_first_form_at_−1,_from_the_conduction_edge_eV": 0.75}], "notes": ["At charge +1, the film doesn't go back once the defect is undone, but in r²SCAN stays 0.24 eV over where it began.", "At charge 0, in relaxed HSE06, the electrons lie in the conduction band, so there is no value.", "At charge 0, the program warns of gap_may_close in relaxed HSE06.", "At charge 0, relaxing in HSE06 led to another structure, with a move of 1.7 Å, so that has no value.", "In the second form at −1, in r²SCAN, the highest filled level lies over the conduction edge or within 0.3 eV of it, so in a larger cell the band may take its electrons.", "In the second form at −1, a start whose charge was trapped further off, and so doesn't count as this defect's, lay 0.3 eV lower in the search."], "note_on_the_runs": "A run of rough relaxations has up to four, with the time of all and the steps of the longest.", "run_times": ["rough r²SCAN relaxations of a search, in our DFT code, 32 runs (168 to 169 atoms): 40 to 569 s each on 8 vCPUs (AMD EPYC, Intel Xeon).", "relaxations with a learned potential, and not DFT, 2 runs (169 atoms): 6 to 8 s each on one shared H100.", "r²SCAN relaxation and single point, in our DFT code, 7 runs (168 to 169 atoms): 169 to 390 s each on 8 vCPUs (AMD EPYC).", "single points in HSE06, DD-PBE0, HISS, with the search for lower states, in our DFT code, 4 runs (168 to 169 atoms): 41 to 110 s each on one H200.", "HSE06 relaxation and single point, in our DFT code, 3 runs (168 to 169 atoms): 21 to 70 s each on one H200.", "r²SCAN force constants by finite differences, in our DFT code, 3 runs (169 atoms): 267 to 957 s each on 8 vCPUs (AMD EPYC, Intel Xeon).", "HSE06 relaxation and single point, in our DFT code, 2 runs (169 atoms): 24 to 35 s each on one H100.", "the molecule H₂ in each method, in our DFT code (2 atoms): 46 s on one H200.", "rough r²SCAN relaxations of a search, in our DFT code, 25 runs (168 to 169 atoms): 199 to 3,353 s each on 4 vCPUs (AMD EPYC, Intel Xeon).", "single points in HSE06, DD-PBE0, HISS, with the search for lower states, in our DFT code (169 atoms): 56 s on one H100.", "single point with r²SCAN, then GW, in our DFT code (168 atoms): 39 s on one H200.", "single point with r²SCAN, then the RPA, in our DFT code, 2 runs (169 atoms): 89 to 97 s each on one H200.", "single points in r²SCAN, HSE06, DD-PBE0, HISS, with the search for lower states, in our DFT code (168 atoms): 129 s on one H200.", "single points in HSE06, with the search for lower states, in our DFT code (168 atoms): 40 s on one H200."]}